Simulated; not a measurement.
{"formula": "Sc7V9O24", "space_group": "P1", "property": "surface energy and band edges", "of": {"face": "(1 0 -1)", "terminations": ["ScO2, with O at 0.14 Å beneath it as cut", "VO3, with 2 V at 0.17 Å beneath it as cut"]}, "method": {"name": "r²SCAN+U (U = 1 eV on V) on a slab", "program": "dft"}, "notes": ["The cut breaks 13.8 V–O (1.97 to 2.12 Å) and 4.6 Sc–O (2.06 to 2.12 Å) bonds per nm², for the two new faces together.", "The slab's two sides differ, so its energy and stress are their means, and any pair of numbers is in the order of the terminations.", "With a U, the d or f electrons at a face may have several states, and no other was sought.", "The slab is bare and stoichiometric. A learned potential (PET-OMat) chose its cut.", "The remaining notes are on the crystal's structure and ground state.", "In our tests on oxides, the gap in r²SCAN with a U missed measured ones by 0.5 eV on average, and was about as often too wide as too narrow.", "r²SCAN+U can choose the wrong magnetic order, or give one to a crystal that really has none."], "caution": "Some of these results are doubtful; see the notes after them.", "structure": {"cell": {"a": 8.275, "b": 8.294, "c": 8.337, "alpha": 109.56, "beta": 109.8, "gamma": 108.78}, "sites": [["Sc", "1a", 0, 0, 0], ["Sc", "1a", 0.0405, 0.2144, 0.7518], ["Sc", "1a", 0.2498, 0.4637, 0.2855], ["Sc", "1a", 0.4938, 0.9976, 0.4994], ["Sc", "1a", 0.5287, 0.7836, 0.8189], ["Sc", "1a", 0.7466, 0.9583, 0.2851], ["Sc", "1a", 0.8196, 0.533, 0.7856], ["V", "1a", 0.0342, 0.7137, 0.2557], ["V", "1a", 0.0669, 0.4973, 0.5665], ["V", "1a", 0.2821, 0.7479, 0.0345], ["V", "1a", 0.286, 0.2492, 0.5353], ["V", "1a", 0.3151, 0.0295, 0.7827], ["V", "1a", 0.5314, 0.2784, 0.3124], ["V", "1a", 0.5671, 0.4929, 0.0681], ["V", "1a", 0.7802, 0.2508, 0.0401], ["V", "1a", 0.7881, 0.7426, 0.5316], ["O", "1a", 0.0099, 0.2604, -0.0016], ["O", "1a", 0.0136, 0.4954, 0.3151], ["O", "1a", 0.0157, 0.2185, 0.4906], ["O", "1a", 0.064, 0.9766, 0.7762], ["O", "1a", 0.0581, 0.4851, 0.8125], ["O", "1a", 0.0618, 0.7933, 0.0564], ["O", "1a", 0.2301, 0.9808, 0.5028], ["O", "1a", 0.2586, 0.2031, 0.2612], ["O", "1a", 0.2629, 0.7759, 0.787], ["O", "1a", 0.292, 0.7134, 0.2711], ["O", "1a", 0.3293, 0.5119, 0.5714], ["O", "1a", 0.3299, 0.2937, 0.8127], ["O", "1a", 0.5035, 0.6965, 0.0257], ["O", "1a", 0.5145, 0.0184, 0.2575], ["O", "1a", 0.5168, 0.5177, 0.2905], ["O", "1a", 0.5547, 0.0158, 0.7649], ["O", "1a", 0.5498, 0.287, 0.5774], ["O", "1a", 0.5456, 0.2291, 0.0674], ["O", "1a", 0.7396, 0.7394, 0.7533], ["O", "1a", 0.7491, 0.9756, 0.5454], ["O", "1a", 0.7744, 0.4727, -0.0041], ["O", "1a", 0.7922, 0.0247, 0.082], ["O", "1a", 0.8149, 0.505, 0.5158], ["O", "1a", 0.8297, 0.7479, 0.3082]], "relaxed_in": "r²SCAN+U (U = 1 eV on V)", "starting_structure": "a calculated one from the Materials Project", "slab": {"atoms": 120, "thickness_A": 20.4, "surface_cell": {"a": 8.29, "b": 8.34, "gamma": 70.1}}}, "values": {"mean_surface_energy_J_per_m2": null, "ionisation_energy_eV": null, "electron_affinity_eV": null}, "ground_state": {"method": "r²SCAN+U", "program": "dft", "energy_above_hull_meV_per_atom": 13, "magnetic_order": "ferromagnetic", "kind_of_order_is_decided_in_this_method": false}, "notes_on_the_results": {"notes": ["As cut, the slab has an electric field inside, from a polar cut or from charge that passes between its sides, and it wasn't relaxed. Another termination of this face needn't have one. Such a field tilts a slab's levels, and makes its energy depend on its thickness. So its figures are unreliable, and none is given as a value.", "The remaining notes are on the crystal's structure and ground state.", "The magnetic order is undecided, since the lowest states are too close to rank with confidence.", "The gap depends on the order: in r²SCAN+U and on the same k-points, another state, with opposed spins and no net moment, has a gap that is 0.09 eV wider."], "on_the_method": {"known_error": "None applies, since it gives no value."}}, "run_times": {"this_property": ["The learned potential PET-OMat, first guess at the structure, which DFT may not use (40 atoms): 9 s on 4 vCPUs (AMD EPYC).", "The learned potential PET-OMat, screening and relaxations of candidate slabs, 5 runs: from 63 s (at most 96 atoms, 1 face) to 8.2 min (at most 200 atoms, 10 faces) on 16 vCPUs, summing to 15 min.", "r²SCAN+U single point, 23 runs (spin-polarised): from 38 s (80 atoms, 4 k-points, cell with vacuum) to 27 min (120 atoms, 9 k-points, cell with vacuum) on 16 vCPUs, summing to 2.5 h.", "r²SCAN+U single point, 3 runs (spin-polarised, cell with vacuum): from 31 min (240 atoms, 9 k-points) to 2.9 h (240 atoms, 20 k-points) on 32 vCPUs (Intel Xeon), summing to 4.1 h.", "r²SCAN+U relaxation in a fixed cell, 10 runs (spin-polarised): from 2.3 min (40 atoms, 36 k-points, 5 steps) to 27 min (160 atoms, 4 k-points, cell with vacuum, 7 steps) on 16 vCPUs, summing to 81 min.", "r²SCAN+U relaxation in a fixed cell (240 atoms, 4 k-points, spin-polarised, cell with vacuum, 11 steps): 32 min on 32 vCPUs (Intel Xeon).", "r²SCAN+U single point with band energies (240 atoms, 9 k-points, bands at 14 k-points, spin-polarised, cell with vacuum): 33 min on 32 vCPUs (Intel Xeon).", "r²SCAN+U single point with band energies, 3 runs (spin-polarised): from 57 s (40 atoms, 3×3×3 k-mesh, bands at 1 k-point) to 24 min (120 atoms, 16 k-points, bands at 20 k-points, cell with vacuum) on 16 vCPUs (Intel Xeon), summing to 37 min.", "HSE06 single point with band energies (40 atoms, 3×3×3 k-mesh, bands at 3 k-points, spin-polarised): 5.0 min on 32 vCPUs (AMD EPYC).", "HSE06 single point, with its SCF unconverged, 2 runs (80 atoms, 4 k-points, spin-polarised, cell with vacuum): 18 to 21 min each on 32 vCPUs (Intel Xeon).", "HSE06 single point, 2 runs (80 atoms, 4 k-points, spin-polarised, cell with vacuum): 3.2 to 4.6 h each on 32 vCPUs (Intel Xeon).", "Together these used 515 vCPU-hours.", "These runs were for 7 cuts of its faces together."]}}